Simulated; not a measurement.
{"formula": "Zr6Zn23B", "space_group": "Fm-3m", "property": "relaxed structure and formation energy", "method": {"name": "r²SCAN", "program": "dft", "known_error": "On alloys and other crystals with few anions or none in our tests, it missed measured formation enthalpies by 0.05 eV per atom and volumes by 1.5% on average. Its competing phases and elements may have used any of our builds. Put on one zero, their energies agreed within 0.13 meV per atom in nine of ten, but about one magnetic run in fifty ended in another state."}, "notes": ["A learned potential took the relaxation's first steps, and DFT finished it. No distortion of lower symmetry was looked for, except any that an order of spins or orbitals brings, so the crystal may be unstable against one.", "The hull is built from a list of measured and predicted phases of these elements, in the same method. Most of those were relaxed by a learned potential and then loosely by DFT, which in a few left the potential's cell as it was.", "In our tests the cohesive energies of 22 transition metals missed by 0.4 eV per atom on average, and a compound carries its elements' errors in proportion.", "The states at the Fermi level are averaged over about 0.1 eV.", "A label such as Zn1 counts that element's sites, in the structure's order.", "Our list of phases has no other structure of this formula, so none was compared."], "values": {"formation_energy_eV_per_atom": -0.351, "energy_above_hull_meV_per_atom": 0, "cohesive_energy_eV_per_atom": 2.82, "band_gap_eV": 0.0, "states_at_fermi_level_per_eV_per_atom": 0.33, "unenhanced_sommerfeld_coefficient_mJ_per_K2_per_mol_of_atoms": 0.77, "density_g_per_cm3": 7.57, "volume_Å3_per_atom": 15.07, "magnetic_order": "none", "dimensions_of_bonding": 3, "is_polar": false, "nearest_neighbours_Å": {"Zr–B": 2.39, "Zn–Zn": 2.49}, "neighbours": {"Zr": "1 B at 2.39 Å, 12 Zn (4 at 2.93, 4 at 3.05 and 4 at 3.12 Å) and 4 Zr at 3.38 Å", "Zn1": "8 Zn at 2.57 Å [cube]", "Zn2": "8 Zn (4 at 2.49 and 4 at 2.66 Å) and 4 Zr at 3.12 Å [icosahedron]", "Zn3": "10 Zn at 2.57 to 2.96 Å and 3 Zr at 3.05 Å", "Zn4": "9 Zn (3 at 2.49, 3 at 2.68 and 3 at 2.79 Å) and 3 Zr at 2.93 Å [icosahedron]", "B": "6 Zr at 2.39 Å [BZr₆ octahedron]"}, "lowest_mixture_of_other_formulas": [{"formula": "ZrZn4", "space_group": "Fm-3m", "share_of_atoms": 0.873, "formation_energy_eV_per_atom": -0.284, "structure_is_by_analogy": true}, {"formula": "Zr5Zn39", "space_group": "C2/m", "share_of_atoms": 0.077, "formation_energy_eV_per_atom": -0.203, "structure_is_from": "the Materials Project"}, {"formula": "ZrB2", "space_group": "P6/mmm", "share_of_atoms": 0.05, "formation_energy_eV_per_atom": -1.063, "structure_is_from": "the Materials Project"}], "energy_above_that_mixture_meV_per_atom": -34}, "structure": {"cell": {"a": 12.184}, "sites": [["Zr", "24e", 0.3039, 0, 0], ["Zn", "4a", 0, 0, 0], ["Zn", "24d", 0, 0.25, 0.25], ["Zn", "32f", 0.1216, 0.1216, 0.1216], ["Zn", "32f", 0.331, 0.331, 0.331], ["B", "4b", 0.5, 0.5, 0.5]], "relaxed_in": "r²SCAN", "before_relaxation": {"source": "a guess, made by putting other elements into another crystal's structure, and relaxing or resizing it with learned potentials", "space_group": "Fm-3m", "cell": {"a": 12.172}, "sites": [["Zr", "24e", 0.3019, 0, 0], ["Zn", "4a", 0, 0, 0], ["Zn", "24d", 0, 0.25, 0.25], ["Zn", "32f", 0.1213, 0.1213, 0.1213], ["Zn", "32f", 0.3318, 0.3318, 0.3318], ["B", "4b", 0.5, 0.5, 0.5]]}}, "notes_on_the_results": {"notes": ["The formation energy is relative to ω-Zr (lower in r²SCAN than its usual form), hcp Zn and α-rhombohedral B.", "The relaxed crystal is itself among the listed phases, one built by analogy with a form of Zr₆Zn₂₃Si.", "No lower state came from starting with parallel or opposed spins."]}, "run_times": {"relaxation_and_ground_state": ["The learned potential PET-MAD, first guess at the structure, which DFT may not use (30 atoms): 17 s on 4 vCPUs (Intel Xeon).", "r²SCAN single point, 5 runs (30 atoms): from 9 s (4×4×4 k-mesh, light settings) to 18 s (4×4×4 k-mesh, spin-polarised, light settings) on 4 vCPUs (AMD EPYC), summing to 73 s.", "r²SCAN single point, 6 runs: from 7 s (30 atoms, 6×6×6 k-mesh) to 24 s (60 atoms, 32 k-points, spin-polarised, light settings) on 16 vCPUs, summing to 94 s.", "r²SCAN relaxation (30 atoms, 5×5×5 k-mesh, 5 steps): 23 s on 16 vCPUs (Intel Xeon).", "r²SCAN single point with band energies (30 atoms, 5×5×5 k-mesh, bands at 29 k-points): 20 s on 16 vCPUs (Intel Xeon).", "Together these used 43 vCPU-minutes."]}}